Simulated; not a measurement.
{"formula": "LaIrP2", "space_group": "R-3m", "property": "Bader charges", "method": {"name": "r²SCAN, with Bader's analysis of the density", "program": "our DFT code", "known_error": "In our tests on over 100 crystals, our DFT code's and VASP's mean charges of an element differed by 0.01 e in the median, and by about 0.3 e at most, in perchlorates, where our DFT code's match a calculation with all the electrons."}, "notes": ["A Bader charge is not an oxidation state: in a salt it's usually smaller, and in an alloy it also counts how the atoms share the space.", "Our own script averages the atoms' charges, and gives any maximum of the density on a bond between two like atoms of a non-metal or metalloid to those atoms.", "Electrons between the atoms, as in an electride, count as an atom's unless the density has a maximum there.", "The values leave out spin–orbit coupling."], "caution": "The crystal's structure or ground state is in some doubt; see the notes after the results.", "structure": {"cell": {"a": 3.925, "c": 16.82}, "sites": [["La", "3a", 0, 0, 0], ["Ir", "3b", 0, 0, 0.5], ["P", "6c", 0, 0, 0.2242]], "relaxed_in": "r²SCAN", "starting_structure": "a calculated one from the Alexandria database"}, "values": {"mean_charges_e": {"La": 1.59, "Ir": -0.3, "P": -0.65}, "mean_basin_volumes_Å3": {"La": 20.3, "Ir": 18.8, "P": 17.9}}, "ground_state": {"method": "r²SCAN", "program": "our DFT code", "energy_above_hull_meV_per_atom": 78, "magnetic_order": "none"}, "notes_on_the_results": {"notes": ["The remaining notes are on the crystal's structure and ground state.", "The ground state's bands, in r²SCAN, touch or overlap only slightly, and that functional can close a real gap."]}, "run_times": {"this_property": ["Our DFT code, r²SCAN single point with Bader charges (4 atoms, 2,916 k-points): 19 s on 4 vCPUs (AMD EPYC)."]}}